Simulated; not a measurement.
{"formula": "Sc2RuGa", "space_group": "P4/mmm", "property": "electric field gradients and quadrupole couplings", "method": {"name": "r²SCAN", "program": "dft", "known_error": "In our tests on 74 crystals, 83 quadrupole couplings of various elements lay typically 10% from the measured ones, and within 25% four times in five, though small ones can be far off."}, "notes": ["The gradients are for atoms at rest. Vzz is the tensor's principal value of largest size. A coupling is the size of eQVzz/h, for the isotope's tabulated quadrupole moment Q (Stone, IAEA, INDC(NDS)-0833, 2021)."], "caution": "Some of these results are doubtful; see the notes after them.", "structure": {"cell": {"a": 3.289, "c": 6.481}, "sites": [["Sc", "2g", 0, 0, 0.2328], ["Ru", "1c", 0.5, 0.5, 0], ["Ga", "1d", 0.5, 0.5, 0.5]], "relaxed_in": "r²SCAN", "starting_structure": "a calculated one from the Open Quantum Materials Database"}, "values": {"sites": {"Sc": {"Vzz_1e21_V_per_m2": -0.13, "asymmetry": 0.0, "isotope": "45Sc", "quadrupole_coupling_size_MHz": 0.707, "highest_NQR_line_MHz": 0.152}, "Ru": {"Vzz_1e21_V_per_m2": 6.19, "asymmetry": 0.0, "isotope": "101Ru", "quadrupole_coupling_size_MHz": 68.9, "highest_NQR_line_MHz": 20.7}, "Ga": {"Vzz_1e21_V_per_m2": -1.15, "asymmetry": 0.0, "Vzz_axis": "along c (towards a neighbouring Ru)", "isotope": "69Ga", "quadrupole_coupling_size_MHz": 4.76, "highest_NQR_line_MHz": 2.38}}}, "ground_state": {"method": "r²SCAN", "program": "dft", "energy_above_hull_meV_per_atom": 0, "magnetic_order": "none"}, "notes_on_the_results": {"notes": ["By Löwdin's projections, Ga's p orbital along the axis of Vzz holds 0.93 electrons, and the two across it 0.84 each on average. These counts move charge from anions to cations, so they compare only between sites with like neighbours, and to about 0.03 electron. In our tests an imbalance of under 0.2 electron followed the gradient poorly.", "At Sc and Ru, a coarser mesh of k-points may change the gradient by up to a quarter, or by 0.04 × 10²¹ V/m² where it is small."]}, "run_times": {"this_property": ["r²SCAN single point with electric field gradients (4 atoms, 13,824 k-points): 11 s on 16 vCPUs (AMD EPYC).", "r²SCAN single point with electric field gradients (4 atoms, 5,776 k-points): 16 s on 4 vCPUs (AMD EPYC).", "r²SCAN single point (4 atoms, 2,800 k-points): 14 s on 4 vCPUs (AMD EPYC).", "Together these used 4.9 vCPU-minutes."]}}